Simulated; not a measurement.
{"formula": "K2LiGdCl6", "space_group": "Fm-3m", "property": "effective masses", "method": {"name": "r²SCAN+rVV10 without spin–orbit coupling or phonons, as the bare bands' conductivity masses, averaged over each edge's carriers at 300 K", "program": "The DFT code and BoltzTraP2 26.3.1"}, "notes": ["The distance to the next band is the least at one k-point, among the states within 0.1 eV of the edge.", "A density-of-states mass is that of one band with both spins which would hold as many carriers.", "Spin–orbit coupling on its heavy atoms can change the masses markedly.", "Spin–orbit coupling splits a degenerate valence top, and in our tests on nine cubic crystals made the holes' density-of-states mass 1.8 times lighter.", "The moments are held in their order, which a real crystal may have lost at 300 K. Another order, even of nearly the same energy, can halve or double a heavy mass.", "Values are capped at 50 mₑ. A heavier mass is only rough, and the interpolation's noise can make it far too light.", "The remaining notes are on the crystal's structure and ground state.", "The gap of a halide in r²SCAN+rVV10 is typically 25 to 35% too narrow, by our tests.", "r²SCAN+rVV10 can choose the wrong magnetic order, or give one to a crystal that really has none."], "caution": "Some of these results are doubtful; see the notes after them.", "structure": {"cell": {"a": 10.24}, "sites": [["K", "8c", 0.25, 0.25, 0.25], ["Li", "4a", 0, 0, 0], ["Gd", "4b", 0.5, 0.5, 0.5], ["Cl", "24e", 0.2432, 0, 0]], "relaxed_in": "r²SCAN+rVV10", "starting_structure": "a calculated one from the Alexandria database"}, "values": {"electron_mass_mₑ": "over 50", "electron_density_of_states_mass_mₑ": 25, "effective_density_of_conduction_states_at_300_K_per_cm3": 3.1e+21, "conduction_bottom_at": "Γ", "distance_to_the_next_conduction_band_of_its_spin_eV": 0.06, "distance_to_the_conduction_bottom_of_the_other_spin_eV": 0.95, "hole_mass_mₑ": 2.0, "hole_density_of_states_mass_mₑ": 7.8, "effective_density_of_valence_states_at_300_K_per_cm3": 5.5e+20, "valence_top_at": "Γ", "distance_to_the_next_valence_band_of_its_spin_eV": 0.0, "distance_to_the_valence_top_of_the_other_spin_eV": 0.0}, "ground_state": {"method": "r²SCAN+rVV10", "program": "dft", "energy_above_hull_meV_per_atom": 62, "magnetic_order": "ferromagnetic", "kind_of_order_is_decided_in_this_method": false}, "notes_on_the_results": {"notes": ["Electrons, whose edge lies at Γ: 1000 mₑ in all directions. Their density-of-states mass, that of one band with both spins which would hold as many carriers as all their valleys do, is 24.8 mₑ. At the edge's own wavevector, the next band of its spin lies 0.09 eV higher. Among the states within 0.1 eV of the edge, that vertical distance falls to about 0.06 eV. The other spin's edge lies about 0.95 eV higher.", "Three bands of one spin meet at the valence top, to within 5 meV.", "HSE06 puts the conduction bottom in the other spin, so the electrons' masses may differ from these.", "The conduction bottom is probably gadolinium's empty 4f level, as it chiefly was in 161 of the 162 similar crystals with such heavy electrons whose edges we analysed. The electrons' masses then depend strongly on where that level falls, and in one repeat a second code's was nearly three times as heavy.", "The remaining notes are on the crystal's structure and ground state.", "The magnetic order is undecided, since the lowest states are too close to rank with confidence. The spins lie 7.2 Å or more apart and hardly couple, so they would be paramagnetic at all but the lowest temperatures."], "on_the_method": {"known_error": "We have no test on magnets or on bands as narrow as its electrons', whose masses depend strongly on the functional, and whose real carriers often hop as small polarons."}}, "run_times": {"this_property": ["r²SCAN+rVV10 single point with band energies, 6 runs (10 atoms, 6×6×6 k-mesh, spin-polarised): from 3 s (bands at 16 k-points) to 29 s (bands at 320 k-points) on 16 vCPUs, summing to 1.7 min.", "BoltzTraP2, band interpolation and Boltzmann transport (10 atoms, 19 bands, 319 irreducible k-points): 17 s on 4 vCPUs (AMD EPYC).", "Together these used 28 vCPU-minutes."]}}